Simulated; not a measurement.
{"formula": "La2Ni4GaP3", "space_group": "P-4m2", "property": "optical response and colour of a metal", "method": {"name": "r²SCAN", "program": "dft", "known_error": "In our tests on 21 metals, its reflectance near 633 nm missed the measured one by 4 percentage points in the median, but by 19 to 28 in copper, TiN and AuAl₂, and in an earlier test by 38 in VN."}, "notes": ["The spectrum is that of independent particles, without local fields or spin–orbit coupling. The free electrons' damping isn't calculated, but taken as 0.1 eV. The transitions between bands are smeared by 0.1 eV, and their lifetimes, which would smooth peaks and dips, are left out.", "A reflectance is a flat surface's at normal incidence, and the colour is that of its mirror reflection in daylight. They and ε are means over polarisations. The film is free-standing and has that mean ε, and the sunlight is AM1.5G. The sphere is far smaller than the wavelength, and a value for a range is a mean over photon energy. The dip is the lowest clear local minimum from 390 to 750 nm, and its place is only rough.", "r²SCAN misplaces the f levels of La, so the transitions from or to them are unreliable.", "The lowest plasmon is taken as the first energy at which ε₁ rises through zero with an ε₂ under 2, or under 5 if that zero is sharp. The strongest peak of energy loss can lie far higher. Over 8 eV ε₁ often grazes zero, so the plasmon can be many eV wide, and another zero could have counted. Its energy hasn't been tested against measurement."], "structure": {"cell": {"a": 4.057, "c": 9.522}, "sites": [["La", "2g", 0, 0.5, 0.2438], ["Ni", "1a", 0, 0, 0], ["Ni", "1b", 0.5, 0.5, 0], ["Ni", "2g", 0, 0.5, 0.6271], ["Ga", "1c", 0.5, 0.5, 0.5], ["P", "1d", 0, 0, 0.5], ["P", "2g", 0, 0.5, 0.8742]], "relaxed_in": "r²SCAN", "starting_structure": "a calculated one from the Alexandria database"}, "values": {"unscreened_plasma_energy_of_free_electrons_eV": 3.88, "least_unscreened_plasma_energy_over_polarisations_eV": 2.92, "polarisation_of_plasmon_and_onset": "across c", "lowest_plasmon_eV": 15.9, "interband_onset_eV": null, "reflectance_percent": {"450 nm": 41, "550 nm": 44, "633 nm": 38, "650 nm": 38}, "permittivity_at_633_nm": {"ε1": 4.2, "ε2": 11}, "dip_in_reflectance": {"wavelength_nm": 640, "reflectance_percent": 38}, "interband_ε2": {"0.5 eV": 50, "0.75 eV": 28, "1 eV": 18, "1.25 eV": 17, "1.5 eV": 17, "2 eV": 11, "3 eV": 11, "5 eV": 9.7}, "colour_CIELAB": {"L*": 71, "a*": -5, "b*": 2, "C*": 5}, "sunlight_absorbed_by_an_opaque_piece_percent": 49, "daylight_through_a_10_nm_film_percent": 33, "width_of_hyperbolic_range_eV": 0.0, "absorption_of_a_small_sphere_in_water_um2_per_um3": {"400 to 700 nm": 17, "700 to 1350 nm": 8.6}, "mean_interband_ε2_from_800_to_2500_nm": 23}, "ground_state": {"method": "r²SCAN", "program": "dft", "energy_above_hull_meV_per_atom": 54, "magnetic_order": "none"}, "notes_on_the_results": {"notes": ["The free electrons' plasma energy is 3.88 eV (4.3 across c and 2.9 along c). The plasmon is given for light polarised across c, where the crystal conducts best. That polarisation's ε₁ first rises through zero at 1.31 eV, but with an ε₂ of 18 that is too damped to count as a plasmon. The lowest zero that is sharp, or has little loss, is the plasmon at 15.90 eV.", "Up to 8 eV, the mean ε₂ of the transitions between bands has local peaks of 14 at 2.2 eV, 12 at 4.7 eV and 9.7 at 6.5 eV. For light polarised across c, the ε₂ of the transitions between bands is already over 1 at 0.3 eV, the lowest energy that is looked at, so no onset is given. A clear window, in which it stays under 1 just above the plasmon, is looked for only where the plasmon lies under 5 eV.", "At 633 nm, depending on the polarisation, it reflects 41% across c and 32% along c, a contrast of 10 points by the unrounded values.", "Between 0.5 and 5 eV, a small sphere of it in water absorbs with its most prominent peak at 1.76 eV, where its cross-section for each volume is 15 μm² per μm³ and ε is 0.09 + 8.1i for the polarisation that absorbs most. By 5 eV that cross-section has risen further, to 47. The sphere's plasmon needs ε₁ near −3.5 and a small ε₂.", "From 6.43 eV to 6.67 eV, ε₁ is negative for one polarisation and positive for another, and that is the widest of several such stretches. But to count as hyperbolic it has to be larger in size than ε₂ in both, and no such range is 0.05 eV wide. Within that stretch it comes nearest at 6.51 eV, where ε is 0.65 + 9.2i across c and −0.73 + 11i along c."]}, "run_times": {"this_property": ["r²SCAN single point with independent-particle optics (10 atoms, 384 k-points, 192-point k-mesh for the optics, 155 bands, k·p interpolation between the k-points): 92 s on 4 vCPUs (AMD EPYC)."]}}